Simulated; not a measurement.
{"formula": "Ba2Cu(OH)6", "space_group": "P2_1/c", "property": "surface energy and band edges", "of": {"face": "(0 1 0)", "termination": "H, with half a plane of O4H2 at 0.71 Å and BaH at 1.79 Å beneath it as cut"}, "method": {"name": "r²SCAN on a slab, with HSE06 for the band edges that are marked so", "program": "dft", "known_error": "Magnets with a gap are untested, and on ten faces of other crystals ionisation energies were on average 0.8 eV too low in r²SCAN and 0.4 eV off in HSE06, and up to 1.7 and 1.1 too low."}, "notes": ["The slab was started in the crystal's magnetic order, and no other was tried at the face.", "The band edges are the crystal's own, and leave out the face's states in the gap.", "The moments are sizes, for each element's outermost atoms, however deep those lie. Each is within a sphere whose radius is about 0.4 of its atom's shortest bond, so a change in that bond at the face changes the value by that alone.", "The cut isn't flat, but goes round some atoms.", "The cut breaks 12.0 Ba–O (2.74 to 2.92 Å) and 4.0 Cu–O (1.96 Å) bonds per nm², besides 12.0 H···O (1.85 to 2.23 Å) hydrogen bonds, for the two new faces together.", "The slab's atoms weren't shaken in DFT, so any distortion that orders the orbitals at the face may have been missed. In our tests with a U on six faces whose ions have a choice of orbitals, shaking lowered two surface energies, by 12 and 23%.", "The slab is bare and stoichiometric. A learned potential (PET-OMat) chose its cut and starting positions, from which r²SCAN relaxed it, with its middle held. A reconstruction may have been missed.", "The remaining notes are on the crystal's structure and ground state.", "r²SCAN can choose the wrong magnetic order, or give one to a crystal that really has none."], "caution": "The crystal's structure or ground state is in some doubt; see the notes after the results.", "structure": {"cell": {"a": 6.011, "b": 6.504, "c": 10.038, "beta": 124.08}, "sites": [["Ba", "4e", 0.2858, 0.0693, 0.7485], ["Cu", "2a", 0, 0, 0], ["O", "4e", 0.1389, 0.0266, 0.2279], ["O", "4e", 0.1905, 0.7383, 0.0388], ["O", "4e", 0.451, 0.2492, 0.0602], ["H", "4e", 0.2703, 0.5811, 0.7921], ["H", "4e", 0.2789, 0.7372, 0.9814], ["H", "4e", 0.3455, 0.1488, 0.4782]], "relaxed_in": "r²SCAN", "starting_structure": "a measured one from the Crystallography Open Database", "slab": {"atoms": 90, "thickness_A": 19.5, "surface_cell": {"a": 6.01, "b": 8.32, "gamma": 92.7}}}, "values": {"surface_energy_J_per_m2": 0.56, "ionisation_energy_eV": 4.05, "electron_affinity_eV": 2.11, "ionisation_energy_hse06_eV": 5.23, "electron_affinity_hse06_eV": 0.92, "gap_at_face_eV": 0.97, "empty_surface_states_below_conduction_bottom_eV": 0.97, "tensile_surface_stress_averaged_over_directions_N_per_m": 0.3, "outer_atoms_move_out_from_slab_middle_A": {"H": -0.2}, "moment_within_spheres_of_topmost_atoms_μB": {"Cu": 0.64}, "their_moment_within_spheres_in_the_crystal_μB": {"Cu": 0.67}}, "ground_state": {"method": "r²SCAN", "program": "dft", "energy_above_hull_meV_per_atom": 0, "magnetic_order": "antiferromagnetic", "kind_of_order_is_decided_in_this_method": false}, "notes_on_the_results": {"notes": ["Another cut of this face gives 0.62 J/m².", "The remaining notes are on the crystal's structure and ground state.", "The magnetic order is undecided, since the lowest states are too close to rank with confidence.", "The gap depends on the order: in r²SCAN and on the same k-points, another state, with a net moment of 1.0 μB per formula unit, has a gap that is 0.12 eV narrower.", "Without a U, the gap in r²SCAN of a compound with moments on an open d shell can be several times too narrow."]}, "run_times": {"this_property": ["The learned potential PET-OMat, first guess at the structure, which DFT may not use (30 atoms): 13 s on 4 vCPUs (AMD EPYC).", "The learned potential PET-OMat, screening and relaxations of candidate slabs, 4 runs: from 2.1 min (at most 96 atoms, 1 face) to 9.6 min (at most 96 atoms, 11 faces) on 16 vCPUs, summing to 20 min.", "r²SCAN relaxation in a fixed cell, 8 runs (spin-polarised, cell with vacuum): from 44 s (60 atoms, 6 k-points, 7 steps) to 1.9 min (90 atoms, 9 k-points, 6 steps) on 16 vCPUs (AMD EPYC), summing to 9.5 min.", "r²SCAN single point, 17 runs (spin-polarised): from 15 s (30 atoms, 48 k-points) to 2.5 min (90 atoms, 20 k-points, cell with vacuum) on 16 vCPUs (AMD EPYC), summing to 15 min.", "r²SCAN single point with band energies, 5 runs (spin-polarised): from 10 s (30 atoms, 24 k-points, bands at 1 k-point) to 3.6 min (90 atoms, 20 k-points, bands at 20 k-points, cell with vacuum) on 16 vCPUs (AMD EPYC), summing to 13 min.", "HSE06 single point with band energies (30 atoms, 24 k-points, bands at 2 k-points, spin-polarised): 51 s on 16 vCPUs (AMD EPYC).", "HSE06 single point, 4 runs (60 atoms, spin-polarised, cell with vacuum): from 92 s (4 k-points) to 3.0 min (6 k-points) on 16 vCPUs (AMD EPYC), summing to 8.0 min.", "Together these used 18 vCPU-hours.", "These runs were for 4 cuts of its faces together."]}}